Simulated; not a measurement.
{"material": "amorphous Nb₀.₉Sc₀.₁O₂.₄ on GaN", "family": "amorphous insulators on GaN and silicon carbide", "design": {"channel": "GaN", "host": "Nb", "guest": "Sc", "share": 0.1, "nitrogen": 0}, "what": "one cell of amorphous Nb₀.₉Sc₀.₁O₂.₄", "formula": "Nb27Sc3O72", "method": "Quenched from the melt with the learned potential PET-MAD, which also gave the vibrations, and relaxed with its cell in r²SCAN (our DFT code). The gap with vibrations is from one snapshot, so its difference from the gap at rest is noisy. A gap is at Γ. It passes over one filled level for every 20 anions, and up to as many empty ones that are spread over fewer than ten atoms. Our DFT code is version 0.2.0, and VASP is version 6.6.1, in our patched build r10. PET-MAD gives forces in two ways, as the gradient of its energy and by a quicker direct prediction, which needn't agree with it. This cell was quenched with the gradient, and the glasses in the method's own check against measurements with the direct forces. The optical permittivity is from r²SCAN in VASP.", "check_against_measurements": {"summary": "Barriers for holes were compared with 18 photoemission values from three groups, mostly of simple oxides on GaN. A change of insulator within one group's values was 0.63 eV off, against 1.03 eV for predicting no change, but among the metal oxides alone it was hardly better than predicting no change. Barriers for electrons failed the same check (1.6 eV off, no better than no change), and oxynitrides, the interface's own dipole and the other properties are unchecked.", "properties": {"barrier for holes": {"bar": "missed, with an error in a change of 0.63 eV, where 0.5 was allowed and predicting no change gives 1.03", "least_change_taken_as_resolved": "0.65 eV"}}, "failed": {"barrier for electrons": "an error in a change of 1.63 eV, against a bar of 0.50 and 1.60 for predicting no change"}}, "known_limit": "Against 12 measured cases on GaN and SiC, ten of this method's conduction edges were within about 0.8 eV, as often high as low. MgO's was about 3 eV too low, and that of an oxide of Al and Ti 1.5 eV too high. So a change in the barrier for electrons between insulators was no better than predicting none.", "caveats": ["By our own rule, a cell is partly crystallised if its cations' strongest Bragg peak is over half a perfect crystal's. Glassy ones have 0.15 to 0.4 of it, and some lie between.", "The hybrid's gaps of these glasses can miss those of real films by about 2 eV either way. Silica's is 9.9 eV against a measured 8.9 (Afanas'ev and Stesmans, 2000), and MgO's barriers on GaN are 2.3 eV for holes and 0.1 for electrons, against a measured 1.2 and 2.8 (Supardan and colleagues, 2019)."], "quench_ps": 13.8, "partly_crystallised": false, "density_g_cm3": 3.662, "optical_permittivity_zz": 3.965, "gap_ev": {"r2scan": 3.48, "hse06": 4.487, "dielectric_dependent_pbe0": 5.268, "dielectric_dependent_pbe0_with_vibrations": 4.889}, "cations": {"Nb": {"anions_around": 5.185, "median_bond_angstrom": 1.932}, "Sc": {"anions_around": 5.667, "median_bond_angstrom": 2.068}}, "largest_force_left_ev_angstrom": 0.045, "structure_from_learned_potential": {"lattice_angstrom": [[12.031, 0.0, 0.0], [0.0, 12.031, 0.0], [0.0, 0.0, 12.031]], "sites_fractional": [["Nb", 0.9149, 0.8315, 0.5942], ["Nb", 0.5864, 0.077, 0.4506], ["O", 0.627, 0.2027, 0.5513], ["O", 0.0316, 0.1676, 0.6586], ["Nb", 0.3226, 0.2444, 0.6834], ["O", 0.5684, 0.9745, 0.5783], ["O", 0.2258, 0.6081, 0.441], ["Nb", 0.9678, 0.6879, 0.8682], ["O", 0.0799, 0.0993, 0.2516], ["O", 0.603, 0.3736, 0.1347], ["Nb", 0.03, 0.2431, 0.2211], ["O", 0.985, 0.434, 0.1812], ["O", 0.443, 0.8321, 0.1253], ["O", 0.7718, 0.883, 0.6451], ["Sc", 0.5453, 0.1814, 0.8137], ["Nb", 0.1849, 0.6809, 0.5694], ["O", 0.6872, 0.8475, 0.8636], ["O", 0.3812, 0.4383, 0.0045], ["O", 0.8374, 0.396, 0.9489], ["O", 0.3469, 0.7608, 0.31], ["Nb", 0.4881, 0.4261, 0.4804], ["O", 0.4801, 0.1369, 0.9573], ["O", 0.0501, 0.3251, 0.8476], ["O", 0.4442, 0.3333, 0.8018], ["O", 0.8375, 0.2561, 0.5537], ["O", 0.8049, 0.6162, 0.8742], ["O", 0.0717, 0.058, 0.9136], ["O", 0.6738, 0.2817, 0.769], ["Nb", 0.1055, 0.9834, 0.3631], ["O", 0.0248, 0.2566, 0.0524], ["Nb", 0.9078, 0.8129, 0.3348], ["Nb", 0.7608, 0.4747, 0.847], ["O", 0.2331, 0.3902, 0.7277], ["Nb", 0.1215, 0.198, 0.9239], ["Nb", 0.3954, 0.9128, 0.2702], ["O", 0.0887, 0.7764, 0.8785], ["O", 0.9954, 0.6054, 0.0349], ["O", 0.8922, 0.7948, 0.9738], ["O", 0.7419, 0.9807, 0.0624], ["Sc", 0.998, 0.4216, 0.9917], ["Nb", 0.5053, 0.7025, 0.0806], ["O", 0.4014, 0.2556, 0.153], ["O", 0.4974, 0.1596, 0.3671], ["O", 0.9373, 0.6671, 0.2662], ["Nb", 0.4497, 0.4694, 0.8719], ["O", 0.811, 0.8945, 0.2487], ["O", 0.4634, 0.6575, 0.9368], ["O", 0.3269, 0.4567, 0.2434], ["O", 0.0563, 0.8602, 0.2794], ["O", 0.9842, 0.286, 0.3666], ["Nb", 0.3214, 0.6077, 0.3068], ["O", 0.3855, 0.3457, 0.5602], ["Nb", 0.2753, 0.3759, 0.1212], ["Nb", 0.0329, 0.5791, 0.1805], ["O", 0.2375, 0.1653, 0.5861], ["O", 0.2772, 0.0031, 0.9962], ["Nb", 0.5444, 0.2737, 0.2182], ["O", 0.5034, 0.9394, 0.3699], ["O", 0.1768, 0.9432, 0.5039], ["Nb", 0.7486, 0.8387, 0.9977], ["O", 0.2589, 0.974, 0.3094], ["O", 0.9566, 0.9229, 0.443], ["O", 0.8746, 0.1464, 0.1996], ["O", 0.1337, 0.5783, 0.6672], ["O", 0.2069, 0.9767, 0.735], ["O", 0.5461, 0.3642, 0.3546], ["O", 0.3035, 0.7477, 0.6495], ["Nb", 0.3927, 0.7284, 0.7827], ["O", 0.4311, 0.5576, 0.4265], ["Nb", 0.7605, 0.0541, 0.2079], ["O", 0.4282, 0.0364, 0.1726], ["O", 0.6369, 0.0457, 0.7844], ["O", 0.6138, 0.438, 0.5738], ["O", 0.056, 0.752, 0.539], ["O", 0.8041, 0.4371, 0.7002], ["O", 0.4548, 0.6148, 0.1913], ["O", 0.0392, 0.3812, 0.5888], ["O", 0.1627, 0.4476, 0.0491], ["O", 0.7154, 0.0569, 0.3685], ["O", 0.5187, 0.8038, 0.7355], ["Nb", 0.1299, 0.0392, 0.6206], ["Nb", 0.9879, 0.2425, 0.5258], ["Nb", 0.633, 0.9178, 0.7076], ["O", 0.0166, 0.5321, 0.8404], ["O", 0.6049, 0.4825, 0.88], ["O", 0.18, 0.6168, 0.2256], ["O", 0.1718, 0.3013, 0.224], ["O", 0.8416, 0.7556, 0.4652], ["O", 0.9277, 0.7322, 0.7225], ["O", 0.2356, 0.1971, 0.8134], ["Nb", 0.3662, 0.1116, 0.0524], ["Nb", 0.0911, 0.4323, 0.7271], ["O", 0.0546, 0.1076, 0.4647], ["O", 0.9969, 0.9476, 0.6525], ["Nb", 0.7088, 0.3184, 0.6265], ["O", 0.2432, 0.2247, 0.0301], ["Sc", 0.18, 0.9209, 0.8853], ["O", 0.436, 0.1455, 0.6981], ["O", 0.3834, 0.5658, 0.7663], ["O", 0.6411, 0.1514, 0.1817], ["O", 0.6613, 0.7332, 0.0803], ["O", 0.3126, 0.8116, 0.8741]]}, "structure_after_r2scan": {"lattice_angstrom": [[12.441, -0.062, 0.104], [-0.062, 11.894, 0.008], [0.104, 0.008, 11.632]], "sites_fractional": [["Nb", 0.9112, 0.8323, 0.5952], ["Nb", 0.5867, 0.0752, 0.4533], ["O", 0.6345, 0.1962, 0.56], ["O", 0.043, 0.1703, 0.6698], ["Nb", 0.325, 0.2405, 0.6704], ["O", 0.5759, 0.9676, 0.5828], ["O", 0.2242, 0.6133, 0.4504], ["Nb", 0.9641, 0.6855, 0.8735], ["O", 0.071, 0.0961, 0.2482], ["O", 0.5932, 0.3583, 0.0972], ["Nb", 0.0288, 0.2461, 0.2207], ["O", 0.9847, 0.4248, 0.186], ["O", 0.4424, 0.8378, 0.1279], ["O", 0.7753, 0.8885, 0.6469], ["Sc", 0.5428, 0.184, 0.8034], ["Nb", 0.1847, 0.6998, 0.5738], ["O", 0.6966, 0.8382, 0.8669], ["O", 0.3717, 0.4402, 0.0006], ["O", 0.8399, 0.387, 0.9466], ["O", 0.3431, 0.766, 0.3154], ["Nb", 0.492, 0.4264, 0.467], ["O", 0.4683, 0.1382, 0.9479], ["O", 0.0667, 0.3312, 0.8454], ["O", 0.4465, 0.3369, 0.7935], ["O", 0.8429, 0.2486, 0.5694], ["O", 0.8056, 0.6092, 0.8851], ["O", 0.0768, 0.0549, 0.9108], ["O", 0.6726, 0.2907, 0.7742], ["Nb", 0.1017, 0.9807, 0.3585], ["O", 0.0272, 0.254, 0.048], ["Nb", 0.9098, 0.8087, 0.327], ["Nb", 0.7569, 0.4695, 0.8514], ["O", 0.2366, 0.3872, 0.7069], ["Nb", 0.1274, 0.196, 0.9188], ["Nb", 0.3882, 0.9207, 0.2728], ["O", 0.0829, 0.7739, 0.8801], ["O", 0.9967, 0.6006, 0.0373], ["O", 0.8912, 0.7891, 0.987], ["O", 0.744, 0.9846, 0.0555], ["Sc", 0.9945, 0.4176, 0.9862], ["Nb", 0.5041, 0.7066, 0.0846], ["O", 0.3956, 0.2587, 0.153], ["O", 0.5117, 0.171, 0.3684], ["O", 0.9486, 0.6591, 0.2689], ["Nb", 0.454, 0.4725, 0.869], ["O", 0.8162, 0.8888, 0.2367], ["O", 0.4627, 0.659, 0.9394], ["O", 0.3187, 0.4551, 0.2511], ["O", 0.0553, 0.8572, 0.2705], ["O", 0.9836, 0.2844, 0.3745], ["Nb", 0.3182, 0.6108, 0.3123], ["O", 0.3934, 0.3368, 0.5425], ["Nb", 0.2719, 0.379, 0.1216], ["Nb", 0.0426, 0.5697, 0.1823], ["O", 0.2405, 0.1564, 0.5776], ["O", 0.2718, 0.0016, 0.0071], ["Nb", 0.5417, 0.2706, 0.2029], ["O", 0.4858, 0.9502, 0.3813], ["O", 0.1706, 0.932, 0.503], ["Nb", 0.7517, 0.8346, 0.0074], ["O", 0.2519, 0.979, 0.3016], ["O", 0.9556, 0.9217, 0.4381], ["O", 0.8725, 0.152, 0.2038], ["O", 0.1512, 0.5928, 0.6821], ["O", 0.2068, 0.9676, 0.7362], ["O", 0.5469, 0.3812, 0.3264], ["O", 0.3086, 0.7612, 0.6476], ["Nb", 0.3917, 0.7329, 0.7825], ["O", 0.427, 0.5601, 0.4313], ["Nb", 0.7621, 0.0568, 0.2051], ["O", 0.4308, 0.0464, 0.1751], ["O", 0.6367, 0.0469, 0.7932], ["O", 0.6151, 0.4311, 0.5601], ["O", 0.0493, 0.748, 0.5454], ["O", 0.7963, 0.4462, 0.6953], ["O", 0.447, 0.6155, 0.1949], ["O", 0.0369, 0.3871, 0.589], ["O", 0.1579, 0.4553, 0.0613], ["O", 0.71, 0.045, 0.3682], ["O", 0.5169, 0.8127, 0.7491], ["Nb", 0.1285, 0.0339, 0.624], ["Nb", 0.9887, 0.2397, 0.5343], ["Nb", 0.6382, 0.9164, 0.7167], ["O", 0.0122, 0.5306, 0.8362], ["O", 0.6037, 0.4874, 0.8813], ["O", 0.1824, 0.6195, 0.229], ["O", 0.1672, 0.2977, 0.2284], ["O", 0.844, 0.7526, 0.4633], ["O", 0.9194, 0.733, 0.7271], ["O", 0.2422, 0.1951, 0.8091], ["Nb", 0.3613, 0.1146, 0.0519], ["Nb", 0.1023, 0.4405, 0.7209], ["O", 0.0547, 0.104, 0.4695], ["O", 0.9967, 0.948, 0.6561], ["Nb", 0.7122, 0.3201, 0.6252], ["O", 0.2401, 0.2269, 0.0309], ["Sc", 0.1798, 0.9139, 0.8934], ["O", 0.437, 0.1432, 0.6865], ["O", 0.3939, 0.5691, 0.7586], ["O", 0.647, 0.1521, 0.1789], ["O", 0.6555, 0.7357, 0.092], ["O", 0.3065, 0.8031, 0.8835]]}, "run_times": ["r²SCAN and HSE06 on the channel's crystal in our DFT code (4 atoms): 11 s on 16 vCPUs (Intel Xeon).", "melt and quench of the insulator on the channel with PET-MAD, 10 runs (279 atoms): 1,166 to 1,823 s each on 16 vCPUs (AMD EPYC).", "r²SCAN relaxation of the stack in our DFT code, 10 runs (369 atoms): 502 to 1,402 s each on 16 vCPUs (AMD EPYC, Intel Xeon).", "melt, quench and vibrations of the glass with PET-MAD, on its energy's gradient, 6 runs (102 atoms): 2,711 to 4,503 s each on 4 vCPUs (AMD EPYC).", "r²SCAN relaxation of the glass in our DFT code, 6 runs (102 atoms): 198 to 515 s each on 16 vCPUs (AMD EPYC, Intel Xeon).", "levels of the glass in our DFT code, once with HSE06 and twice with dielectric-dependent PBE0, 6 runs (102 atoms): 291 to 435 s each on 16 vCPUs (AMD EPYC, Intel Xeon)."]}